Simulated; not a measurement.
{"formula": "Gd4Ru6O19", "space_group": "I23", "property": "relaxed structure and formation energy", "method": {"name": "r²SCAN", "program": "dft", "known_error": "On oxides and halides in our tests, it missed measured formation enthalpies by 0.07 eV per atom and volumes by 1% on average. Its competing phases and elements may have used any of our builds. Put on one zero, their energies agreed within 0.13 meV per atom in nine of ten, but about one magnetic run in fifty ended in another state."}, "notes": ["A learned potential took the relaxation's first steps, and DFT finished it. No distortion of lower symmetry was looked for, except any that an order of spins or orbitals brings, so the crystal may be unstable against one.", "The hull is built from a list of measured and predicted phases of these elements, in the same method. Most of those were relaxed by a learned potential and then loosely by DFT, which in a few left the potential's cell as it was.", "In our tests the cohesive energies of 22 transition metals missed by 0.4 eV per atom on average, and a compound carries its elements' errors in proportion.", "The states at the Fermi level are averaged over about 0.1 eV.", "A label such as O1 counts that element's sites, in the structure's order.", "The formation energy is relative to ferromagnetic hcp Gd, hcp Ru and O₂ molecules.", "Our list of phases has no other structure of this formula, so none was compared.", "Without a U, r²SCAN can turn an insulating oxide or halide with moments into a metal.", "The calculation leaves out spin–orbit coupling, which is strong on Ru, and can change or remove the moments, and with them the order and any gap.", "r²SCAN can give a metal moments that are too large, or that the real one lacks, and can choose the wrong order."], "caution": "Some of these results are doubtful; see the notes after them.", "structure": {"cell": {"a": 8.782}, "sites": [["Gd", "8c", 0.1578, 0.1578, 0.1578], ["Ru", "12e", 0.3627, 0.5, 0], ["O", "2a", 0, 0, 0], ["O", "12d", 0.3202, 0, 0], ["O", "24f", -0.0398, 0.3367, 0.2823]], "relaxed_in": "r²SCAN", "before_relaxation": {"source": "a guess, made by putting other elements into another crystal's structure, and relaxing or resizing it with learned potentials", "space_group": "I23", "cell": {"a": 8.948}, "sites": [["Gd", "8c", 0.1505, 0.1505, 0.1505], ["Ru", "12e", 0.3611, 0.5, 0], ["O", "2a", 0, 0, 0], ["O", "12d", 0.3233, 0, 0], ["O", "24f", 0.0197, 0.3415, 0.2831]]}}, "values": {"formation_energy_eV_per_atom": -2.008, "energy_above_hull_meV_per_atom": 80, "cohesive_energy_eV_per_atom": 5.73, "band_gap_eV": 0.0, "states_at_fermi_level_per_eV_per_atom": 0.19, "unenhanced_sommerfeld_coefficient_mJ_per_K2_per_mol_of_atoms": 0.46, "density_g_per_cm3": 7.55, "volume_Å3_per_atom": 11.68, "magnetic_order": "ferromagnetic", "kind_of_order_is_decided_in_this_method": false, "net_moment_μB_per_formula_unit": 36.0, "dimensions_of_bonding": 3, "is_polar": false, "nearest_neighbours_Å": {"Ru–O": 1.95, "Gd–O": 2.4}, "neighbours": {"Gd": "10 O at 2.40 to 2.71 Å", "Ru": "6 O (2 at 1.95, 2 at 1.96 and 2 at 1.99 Å) and 1 Ru at 2.41 Å [RuO₆ octahedron, angles 79 to 105°]", "O1": "4 Gd at 2.40 Å", "O2": "2 Ru at 1.99 Å (75° apart) and 2 Gd at 2.42 Å", "O3": "2 Ru at 1.95 and 1.96 Å (121° apart) and 2 Gd at 2.58 and 2.71 Å"}, "shortest_distances_of_other_pairs_Å": {"Gd–Ru": 3.31, "Gd–Gd": 3.92}, "lowest_mixture_of_other_formulas": [{"formula": "RuO2", "space_group": "P4_2/mnm", "share_of_atoms": 0.362, "formation_energy_eV_per_atom": -1.193, "structure_is_from": "the Materials Project"}, {"formula": "Gd5Ru2O12", "space_group": "C2/m", "share_of_atoms": 0.328, "formation_energy_eV_per_atom": -2.926, "structure_is_by_analogy": true}, {"formula": "GdRuO4", "space_group": "P2_1/c", "share_of_atoms": 0.31, "formation_energy_eV_per_atom": -2.249, "structure_is_by_analogy": true}], "energy_above_that_mixture_meV_per_atom": 80}, "notes_on_the_results": {"notes": ["The crystal's relaxation moved far from the starting structure.", "Through its 10 O, Gd shares faces with 3 Ru, edges with 3 Gd and 3 Ru, and corners with 6 Gd and 3 Ru. Through its 6 O, Ru shares faces with 2 Gd, edges with 2 Gd and 1 Ru, and corners with 2 Gd and 4 Ru (Ru–O–Ru 121°).", "The magnetic order is undecided, since the lowest states are too close to rank with confidence.", "It has no gap, as the valence and conduction bands overlap, by at least 0.25 eV."]}, "run_times": {"relaxation_and_ground_state": ["The learned potential PET-OMat, first guess at the structure, which DFT may not use (29 atoms): 16 s on 4 vCPUs (AMD EPYC).", "r²SCAN single point (29 atoms, 3×3×3 k-mesh, spin-polarised): 26 s on 4 vCPUs (AMD EPYC).", "r²SCAN single point, 71 runs (spin-polarised): from 15 s (29 atoms, 5×5×5 k-mesh, light settings) to 3.0 min (58 atoms, 128 k-points) on 16 vCPUs (AMD EPYC), summing to 74 min.", "r²SCAN relaxation, 15 runs (spin-polarised): from 31 s (29 atoms, 5×5×5 k-mesh, 7 steps) to 7.4 min (29 atoms, 5×5×5 k-mesh, 12 steps) on 16 vCPUs (AMD EPYC), summing to 50 min.", "r²SCAN single point with band energies, 6 runs (29 atoms, 256 k-points, spin-polarised): from 1.8 min (bands at 19 k-points) to 2.9 min (bands at 124 k-points) on 16 vCPUs (AMD EPYC), summing to 14 min.", "Together these used 37 vCPU-hours."]}}